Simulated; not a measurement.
{"material": "amorphous SiO₂/largely crystalline HfO₂ with an oxide layer of 50% C and 50% Ta", "family": "dipole layers between amorphous silica and largely crystalline hafnia", "design": {"dopant": "Ta", "codopant": "C", "share": 50}, "added_cations_1e14_per_cm2": {"C": 3.63, "Ta": 3.63}, "method": "Learned potentials made this structure. NEP89 quenched the two films, and PET-MAD relaxed them, and then, with every mass set to 25 u, melted the middle of the stack at 5000 K, held it at 3200 K for 4.5 ps, cooled it to 1400 K in 9 ps and then to 100 K, and relaxed it. r²SCAN at 500 eV (PAW, Γ point, dipole correction) then relaxed it for up to 12 steps, towards 0.12 eV/Å. Atoms tagged 0 stayed where the potentials put them, and those tagged 2 moved as one body. The undoped stacks' and crystalline oxides' values were calculated beforehand in the DFT code, with the same PAW files. A threshold shift is the vacuum step of a blank, which is the same stack with a layer of HfO₂, less this stack's. In trials with C alone, no chain of bonds joined the silica to the hafnia in 12 of 16 cells. The shift of such a cell is that of two separate faces with the oxide between them, and not of a bonded gate stack. About half of the carbon was free CO₂.", "check_against_measurements": "This method missed its check: for six elements, differences between mean shifts were 0.32 V off, where 0.25 was allowed and predicting no change gives 0.44. That supports a large change's direction, and not its size. The other quantities are unchecked.", "limits": "There is no silicon channel, gate metal or fixed charge, and the layer was put at the interface by hand. The potentials have no explicit long-range electrostatics. PET-MAD's energies favour large dipoles more than r²SCAN's do, so it probably exaggerates differences between layers. The slab's free faces can set its gap. The melt's height is fixed by an assumed volume for each oxide, which the added thickness mostly repeats.", "note": "This is one small glass. Its step scatters from glass to glass by 0.6 to 1.2 V, depending on the layer, so only the mean of many is a prediction. A state's shares are as the DFT code divides it among the atoms, and another division would give other shares.", "zero_of_the_shifts": "The blank only adds HfO₂ to HfO₂, which should shift nothing, yet its vacuum step lies 0.26 ± 0.05 V from that of the stack with no layer, for an unknown cause. So the zero of these shifts is unsure by about that much, and those from the blank were mostly more negative than the measured ones.", "threshold_shift_of_all_cells_V": {"mean": -0.28, "standard_error": 0.088, "cells": 122, "mean_from_the_stack_with_no_layer": -0.017}, "r2SCAN": {"vacuum_step_hafnia_less_silica_eV": -1.202, "slab_gap_eV": 4.382, "highest_filled_state_shares": {"O": 0.95, "Si": 0.0, "Hf": 0.05, "Ta": 0.0, "C": 0.0}, "lowest_empty_state_shares": {"O": 0.37, "Si": 0.0, "Hf": 0.16, "Ta": 0.47, "C": 0.0}, "threshold_shift_V": -0.488, "largest_force_left_eV_per_angstrom": 1.944, "dopants": {"C": {"effective_coordination_number": 2.0, "oxygen_bond_angstrom": 1.157, "share_of_its_oxygens_on_Si": 0.0, "share_of_its_oxygens_on_Hf": 0.0}, "Ta": {"effective_coordination_number": 4.83, "oxygen_bond_angstrom": 1.923, "share_of_its_oxygens_on_Si": 0.13, "share_of_its_oxygens_on_Hf": 0.53}}, "Si_O_Si_bridges": 47, "oxygens_on_one_Si": 2, "O_O_bonds": 0}, "structure_from_the_learned_potentials": {"cell_angstrom": [10.5, 10.5, 30.0], "elements": "O O O O O O O O O Si O O Si Si O Si Si Si O O O O O O O Si O O O O O Si O O O O O O O O O O Si Si Si O Si O O O Si O O O Si Si O O Si Si Si O Si O Si Si O O Si O Si Si O Hf O O O O O O O Hf Hf O O O Hf Hf O Hf O O O Hf Hf O Hf O O O Hf O O O O O O Hf O O O O Hf O O Hf O Hf Hf O O O O Hf O Hf O O O O O Hf O Hf Hf O Hf Hf O Hf O Hf O O O O O O O O Ta Ta O O O O O O Ta C Ta O C O C C O O O O", "tags": "10010001001010111010110111011000110111100011001000000010111011111011000022212112122111212112221111111212121121222111112212211211122222122122212211111111111111111111111111", "positions_angstrom": [[1.594, 1.281, 10.362], [7.977, 2.748, 6.852], [0.426, 9.484, 7.435], [2.25, 7.442, 11.617], [2.584, 2.646, 5.725], [4.185, 0.449, 6.186], [9.515, 9.741, 5.248], [1.596, 5.675, 9.856], [2.039, 4.202, 7.751], [7.746, 1.691, 8.048], [0.186, 10.239, 12.121], [6.371, 1.012, 7.591], [2.509, 0.482, 9.298], [0.568, 9.525, 5.808], [2.37, 8.845, 16.89], [5.27, 4.966, 9.692], [1.458, 6.022, 11.422], [9.56, 9.828, 8.222], [6.556, 10.094, 10.102], [1.297, 8.131, 5.311], [8.526, 6.26, 10.055], [4.105, 0.579, 9.623], [8.597, 4.931, 5.611], [8.847, 8.313, 11.84], [7.497, 2.054, 9.627], [2.33, 3.332, 13.01], [0.085, 3.268, 6.223], [7.829, 6.06, 12.547], [5.617, 5.901, 11.024], [8.351, 9.051, 7.467], [9.152, 0.88, 8.052], [5.559, 10.349, 6.844], [3.843, 2.883, 12.687], [10.414, 6.205, 11.858], [2.138, 6.81, 7.487], [2.168, 9.387, 9.627], [9.7, 9.492, 9.773], [5.885, 1.508, 11.708], [2.016, 4.74, 12.266], [9.245, 4.48, 8.195], [2.243, 1.184, 7.877], [7.773, 6.522, 7.562], [8.911, 6.722, 11.554], [2.849, 8.825, 11.03], [9.147, 3.828, 6.686], [1.614, 5.299, 5.428], [5.179, 2.951, 11.789], [8.038, 7.598, 5.225], [1.598, 0.23, 5.475], [6.657, 4.666, 8.822], [1.607, 3.85, 6.233], [4.051, 5.562, 8.745], [10.165, 6.702, 6.591], [6.602, 9.758, 5.704], [7.079, 0.969, 10.773], [1.216, 6.734, 6.152], [1.403, 2.028, 12.742], [5.604, 5.904, 13.891], [5.067, 9.75, 9.619], [2.69, 1.112, 6.308], [6.311, 5.503, 12.488], [2.069, 3.545, 14.607], [9.37, 9.75, 11.338], [4.419, 8.649, 10.627], [1.477, 0.671, 11.874], [8.066, 5.465, 8.742], [4.773, 3.545, 10.323], [8.361, 0.484, 11.609], [8.619, 6.443, 6.189], [5.19, 9.317, 8.076], [2.451, 5.576, 8.499], [8.099, 9.102, 5.855], [5.606, 4.014, 22.957], [4.136, 7.515, 24.345], [2.84, 2.268, 24.72], [4.357, 5.738, 20.864], [5.283, 9.264, 24.77], [7.001, 5.76, 21.021], [5.035, 9.329, 17.453], [8.136, 4.016, 22.767], [9.746, 7.628, 19.109], [6.722, 5.764, 23.248], [1.472, 2.267, 23.245], [4.303, 9.152, 20.526], [1.214, 6.58, 14.582], [1.746, 5.875, 21.116], [1.473, 9.266, 23.243], [8.314, 7.528, 20.627], [0.034, 2.264, 24.771], [3.156, 0.505, 20.66], [1.428, 2.573, 17.338], [2.841, 9.269, 24.717], [2.84, 5.77, 24.719], [4.136, 0.514, 24.347], [8.428, 4.071, 20.628], [7.036, 3.929, 19.167], [3.22, 4.016, 20.67], [9.488, 8.656, 14.886], [4.325, 2.225, 21.019], [6.793, 7.559, 19.181], [0.448, 9.252, 19.545], [2.886, 7.516, 22.76], [1.763, 9.337, 21.136], [5.281, 5.764, 24.77], [7.081, 0.59, 19.157], [8.09, 5.767, 24.724], [9.503, 5.813, 20.861], [5.788, 2.305, 19.579], [0.356, 4.017, 22.958], [7.025, 9.307, 21.098], [0.357, 7.517, 22.957], [0.034, 9.266, 24.77], [9.387, 7.516, 24.35], [4.503, 0.728, 19.004], [2.128, 0.074, 18.88], [5.767, 5.64, 19.222], [9.542, 2.343, 20.806], [0.508, 2.473, 19.217], [4.135, 4.013, 24.348], [8.136, 0.516, 22.766], [9.799, 4.096, 19.001], [8.092, 2.268, 24.725], [8.137, 7.515, 22.766], [0.454, 5.811, 19.371], [4.552, 3.874, 19.095], [6.723, 2.266, 23.25], [4.048, 6.868, 18.677], [9.523, 9.304, 20.968], [3.242, 4.913, 16.901], [2.886, 0.516, 22.761], [5.608, 0.516, 22.958], [9.389, 0.514, 24.349], [0.357, 0.516, 22.954], [1.471, 5.768, 23.244], [3.181, 7.398, 20.657], [5.283, 2.265, 24.775], [6.724, 9.266, 23.247], [5.912, 9.392, 19.306], [5.61, 7.515, 22.957], [9.386, 4.015, 24.352], [8.092, 9.268, 24.723], [8.508, 0.584, 20.654], [2.883, 4.016, 22.764], [0.033, 5.766, 24.773], [1.776, 4.156, 19.348], [1.792, 7.63, 19.197], [9.916, 5.168, 14.96], [7.695, 7.442, 15.71], [3.611, 1.347, 16.389], [2.696, 10.086, 12.082], [2.854, 3.161, 16.26], [4.953, 5.419, 15.667], [1.763, 2.092, 20.893], [6.014, 5.596, 17.137], [1.191, 0.337, 15.07], [6.316, 3.881, 12.461], [9.585, 1.221, 15.458], [6.397, 9.189, 13.597], [3.461, 10.309, 17.422], [0.316, 5.871, 14.781], [2.673, 6.953, 17.291], [7.032, 2.256, 21.158], [0.132, 0.774, 15.257], [3.808, 6.95, 15.729], [5.383, 9.449, 14.095], [8.583, 8.054, 15.293], [1.014, 6.119, 17.388], [4.367, 9.713, 14.584], [4.688, 3.569, 15.463], [10.045, 0.542, 19.113]]}, "structure_after_r2SCAN": {"cell_angstrom": [10.5, 10.5, 30.0], "elements": "O O O O O O O O O Si O O Si Si O Si Si Si O O O O O O O Si O O O O O Si O O O O O O O O O O Si Si Si O Si O O O Si O O O Si Si O O Si Si Si O Si O Si Si O O Si O Si Si O Hf O O O O O O O Hf Hf O O O Hf Hf O Hf O O O Hf Hf O Hf O O O Hf O O O O O O Hf O O O O Hf O O Hf O Hf Hf O O O O Hf O Hf O O O O O Hf O Hf Hf O Hf Hf O Hf O Hf O O O O O O O O Ta Ta O O O O O O Ta C Ta O C O C C O O O O", "tags": "10010001001010111010110111011000110111100011001000000010111011111011000022212112122111212112221111111212121121222111112212211211122222122122212211111111111111111111111111", "positions_angstrom": [[1.639, 1.321, 10.416], [7.977, 2.748, 6.852], [0.426, 9.484, 7.435], [2.274, 7.43, 11.588], [2.584, 2.646, 5.725], [4.185, 0.449, 6.186], [9.515, 9.741, 5.248], [1.543, 5.721, 9.806], [2.039, 4.202, 7.751], [7.746, 1.691, 8.048], [0.212, 10.247, 12.119], [6.371, 1.012, 7.591], [2.511, 0.516, 9.316], [0.568, 9.525, 5.808], [2.638, 9.64, 16.814], [5.277, 4.989, 9.683], [1.461, 6.027, 11.38], [9.56, 9.828, 8.222], [6.535, 10.145, 10.135], [1.297, 8.131, 5.311], [8.557, 6.29, 10.028], [4.111, 0.601, 9.624], [8.597, 4.931, 5.611], [8.865, 8.328, 11.842], [7.503, 2.068, 9.621], [2.336, 3.37, 12.996], [0.085, 3.268, 6.223], [7.862, 6.052, 12.503], [5.649, 5.976, 10.959], [8.351, 9.051, 7.467], [9.152, 0.88, 8.052], [5.559, 10.349, 6.844], [3.84, 2.878, 12.712], [10.435, 6.224, 11.854], [2.138, 6.81, 7.487], [2.159, 9.424, 9.638], [9.706, 9.495, 9.773], [5.969, 1.624, 11.764], [2.027, 4.703, 12.128], [9.245, 4.48, 8.195], [2.243, 1.184, 7.877], [7.773, 6.522, 7.562], [8.937, 6.738, 11.535], [2.853, 8.829, 11.021], [9.147, 3.828, 6.686], [1.614, 5.299, 5.428], [5.187, 3.03, 11.847], [8.038, 7.598, 5.225], [1.598, 0.23, 5.475], [6.657, 4.666, 8.822], [1.607, 3.85, 6.233], [4.051, 5.562, 8.745], [10.165, 6.702, 6.591], [6.602, 9.758, 5.704], [7.095, 1.01, 10.795], [1.216, 6.734, 6.152], [1.448, 2.006, 12.85], [5.608, 6.33, 13.746], [5.068, 9.771, 9.616], [2.69, 1.112, 6.308], [6.3, 5.654, 12.45], [2.104, 3.85, 14.534], [9.393, 9.766, 11.339], [4.412, 8.648, 10.591], [1.507, 0.68, 11.917], [8.066, 5.465, 8.742], [4.796, 3.595, 10.371], [8.385, 0.5, 11.605], [8.619, 6.443, 6.189], [5.19, 9.317, 8.076], [2.451, 5.576, 8.499], [8.099, 9.102, 5.855], [5.967, 4.879, 22.904], [4.497, 8.38, 24.291], [3.201, 3.133, 24.666], [4.702, 6.595, 20.789], [5.644, 10.129, 24.716], [7.332, 6.621, 20.962], [5.328, 10.125, 17.416], [8.496, 4.881, 22.714], [10.039, 8.494, 19.068], [7.083, 6.629, 23.194], [1.832, 3.133, 23.191], [4.628, 9.991, 20.445], [1.337, 7.078, 14.461], [2.088, 6.742, 21.062], [1.834, 10.131, 23.189], [8.622, 8.384, 20.573], [0.395, 3.129, 24.718], [3.494, 1.349, 20.608], [1.66, 3.348, 17.36], [3.202, 10.134, 24.664], [3.2, 6.636, 24.665], [4.497, 1.38, 24.294], [8.732, 4.936, 20.579], [7.34, 4.79, 19.114], [3.556, 4.868, 20.608], [9.413, 9.302, 14.818], [4.668, 3.075, 20.963], [7.086, 8.398, 19.109], [0.762, 10.106, 19.51], [3.247, 8.381, 22.706], [2.099, 10.19, 21.088], [5.642, 6.629, 24.716], [7.403, 1.44, 19.101], [8.451, 6.632, 24.67], [9.828, 6.682, 20.832], [6.101, 3.151, 19.512], [0.717, 4.882, 22.904], [7.355, 10.167, 21.027], [0.718, 8.382, 22.903], [0.395, 10.131, 24.716], [9.748, 8.381, 24.296], [4.81, 1.58, 18.926], [2.441, 0.878, 18.854], [6.076, 6.474, 19.13], [9.865, 3.207, 20.792], [0.806, 3.341, 19.24], [4.496, 4.879, 24.294], [8.497, 1.381, 22.712], [10.097, 4.958, 18.977], [8.453, 3.133, 24.671], [8.498, 8.38, 22.712], [0.752, 6.669, 19.344], [4.841, 4.71, 19.016], [7.084, 3.132, 23.196], [4.291, 7.613, 18.58], [9.851, 10.159, 20.941], [3.344, 5.698, 16.674], [3.246, 1.382, 22.708], [5.969, 1.382, 22.904], [9.749, 1.38, 24.295], [0.718, 1.381, 22.9], [1.832, 6.633, 23.19], [3.502, 8.24, 20.592], [5.643, 3.13, 24.721], [7.085, 10.131, 23.194], [6.232, 10.253, 19.23], [5.971, 8.38, 22.903], [9.747, 4.88, 24.298], [8.452, 10.134, 24.669], [8.83, 1.44, 20.605], [3.244, 4.882, 22.71], [0.394, 6.632, 24.719], [2.078, 5.014, 19.317], [2.099, 8.482, 19.139], [9.777, 6.241, 15.128], [7.387, 8.555, 15.678], [3.709, 2.03, 16.265], [2.716, 10.073, 12.098], [3.012, 3.849, 16.167], [5.103, 6.109, 15.622], [2.11, 2.946, 20.852], [6.236, 6.315, 17.032], [0.678, 0.968, 15.81], [6.201, 4.042, 12.583], [9.068, 1.919, 15.915], [6.084, 9.525, 13.308], [3.729, 11.072, 17.39], [0.309, 6.661, 14.813], [2.928, 7.758, 17.209], [7.365, 3.12, 21.092], [-0.376, 1.448, 15.862], [4.087, 7.741, 15.656], [5.245, 10.011, 13.913], [8.399, 8.919, 15.244], [1.241, 6.987, 17.349], [4.417, 10.528, 14.514], [4.832, 4.224, 15.489], [10.352, 1.402, 19.091]]}, "run_times": ["melt and quench of 2 cells with the learned potential PET-MAD, 64 runs (170 atoms): 2,721 to 7,234 s each on 4 vCPUs (AMD EPYC, Intel Xeon).", "r²SCAN relaxation, 125 runs (170 atoms): 143 to 1,451 s each on 16 vCPUs (AMD EPYC, Intel Xeon).", "HSE06 single point, 4 runs (170 atoms): 526 to 774 s each on 16 vCPUs (AMD EPYC, Intel Xeon)."]}